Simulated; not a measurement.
{"formula": "Ba2La2MnW2O12", "space_group": "R-3m", "property": "relaxed structure and formation energy", "method": {"name": "r²SCAN+U (U = 1.7 eV on Mn and 3 eV on W)", "program": "dft", "known_error": "On oxides and halides with a U in our tests, it missed measured formation enthalpies by 0.03 eV per atom and volumes by 1% on average. Its competing phases and elements may have used any of our builds. Put on one zero, their energies agreed within 0.13 meV per atom in nine of ten, but about one magnetic run in fifty ended in another state."}, "notes": ["The values with spin–orbit coupling rest on a further run, with no atom moved and the spins started along c. All the others leave it out.", "The hull is built from a list of measured and predicted phases of these elements, in the same method. Most of those were relaxed by a learned potential and then loosely by DFT, which in a few left the potential's cell as it was.", "The energies of the metals with a U, and of O₂, F₂ and Cl₂, each have a shift that is fitted to measured formation enthalpies.", "A label such as O1 counts that element's sites, in the structure's order.", "The formation energy is relative to bcc Ba, double hcp La, Mn's fitted energy, W's fitted energy and O₂'s fitted energy.", "Our list of phases has no other structure of this formula, so none was compared.", "Its gap is called direct or indirect in the zone of the magnetic cell, which is twice as large as the crystal's primitive cell and folds its bands.", "The formation energy isn't corrected for spin–orbit coupling.", "In our tests on oxides of divalent Mn or Ni, the gap in r²SCAN with a U was mostly too narrow, by up to 1.8 eV.", "r²SCAN+U can choose the wrong magnetic order, or give one to a crystal that really has none."], "caution": "Some of these results are doubtful; see the notes after them.", "values": {"formation_energy_eV_per_atom": -2.978, "energy_above_hull_meV_per_atom": 41, "band_gap_eV": 1.72, "gap_is_direct": true, "least_direct_gap_eV": 1.72, "density_g_per_cm3": 7.49, "volume_Å3_per_atom": 13.61, "magnetic_order": "antiferromagnetic", "kind_of_order_is_decided_in_this_method": true, "net_moment_μB_per_formula_unit": 0.0, "band_gap_with_spin_orbit_eV": 1.69, "dimensions_of_bonding": 3, "is_polar": false, "nearest_neighbours_Å": {"W–O": 1.85, "Mn–O": 2.09, "La–O": 2.61, "Ba–O": 2.79}, "neighbours": {"Ba": "12 O (3 at 2.79, 6 at 2.89 and 3 at 3.16 Å) [BaO₁₂ anticuboctahedron]", "La": "12 O (3 at 2.61, 3 at 2.73 and 6 at 2.86 Å) [LaO₁₂ cuboctahedron]", "Mn": "6 O at 2.09 Å [MnO₆ octahedron, angles 84 to 96°]", "W": "6 O (3 at 1.85 and 3 at 2.00 Å) [WO₆ octahedron, angles 81 to 100°]", "O1": "1 W at 2.00 Å, 1 Mn at 2.09 Å (W–O–Mn 170°), 3 La (1 at 2.61 and 2 at 2.86 Å) and 1 Ba at 3.16 Å", "O2": "1 W at 1.85 Å, 1 La at 2.73 Å and 3 Ba (1 at 2.79 and 2 at 2.89 Å)"}, "shortest_distances_of_other_pairs_Å": {"La–W": 3.45, "La–Mn": 3.47, "Ba–W": 3.54, "Ba–Mn": 3.66, "Ba–Ba": 3.77, "La–La": 3.94}, "lowest_mixture_of_other_formulas": [{"formula": "Ba2MnWO6", "space_group": "Fm-3m", "share_of_atoms": 0.526, "formation_energy_eV_per_atom": -2.792}, {"formula": "La2WO6", "space_group": "P2_12_12_1", "share_of_atoms": 0.474, "formation_energy_eV_per_atom": -3.272, "structure_is_from": "the Materials Project"}], "energy_above_that_mixture_meV_per_atom": 41}, "structure": {"cell": {"a": 5.719, "c": 27.394}, "sites": [["Ba", "6c", 0, 0, 0.1336], ["La", "6c", 0, 0, 0.2942], ["Mn", "3a", 0, 0, 0], ["W", "6c", 0, 0, 0.4202], ["O", "18h", 0.1517, 0.8483, 0.6277], ["O", "18h", 0.1655, 0.8345, 0.4513]], "relaxed_in": "r²SCAN+U (U = 1.7 eV on Mn and 3 eV on W)", "before_relaxation": {"source": "a calculated one from the Materials Project", "space_group": "R-3m", "cell": {"a": 5.8, "c": 27.755}, "sites": [["Ba", "6c", 0, 0, 0.1348], ["La", "6c", 0, 0, 0.2931], ["Mn", "3a", 0, 0, 0], ["W", "6c", 0, 0, 0.4185], ["O", "18h", 0.1517, 0.8483, 0.6285], ["O", "18h", 0.1665, 0.8335, 0.4507]]}}, "notes_on_the_results": {"notes": ["A learned potential took the relaxation's first steps, and DFT finished it. Its relaxation looked for no distortion of lower symmetry, except any that an order of spins or orbitals brings. A separate calculation of its harmonic phonons, in the same method, gave an imaginary mode. That may mean that the crystal would distort at 0 K, but in a metal or a magnet it can also be only an error of that calculation. These values are for the structure as given.", "Through its 12 O, Ba shares faces with 3 Ba, 4 La, 1 Mn and 3 W, and corners with 6 Ba, 3 La and 3 W. Through its 12 O, La shares faces with 4 Ba, 3 La, 3 Mn and 4 W, and corners with 3 Ba and 6 La. Through its 6 O, Mn shares faces with 2 Ba and 6 La, and corners with 6 W. Through its 6 O, W shares faces with 3 Ba and 4 La, and corners with 3 Ba and 3 Mn.", "The relaxed crystal is itself among the listed phases, one from the Materials Project, and the Materials Project or the COD lists a sample in its space group.", "Occupations of the d shells' natural orbitals, out of 1 for each spin, with U = 1.7 eV on Mn and 3 eV on W: Mn, majority 0.99 × 3, 0.97 × 2 and minority 0.11 × 2, 0.04 × 3; W, 0.41, 0.40, 0.35 × 2, 0.33 in both spins."]}, "run_times": {"relaxation_and_ground_state": ["r²SCAN+U single point, 3 runs (spin-polarised): from 12 s (19 atoms, 32 k-points, light settings) to 22 s (38 atoms, 16 k-points, light settings) on 4 vCPUs (AMD EPYC), summing to 50 s.", "r²SCAN+U single point, 5 runs (spin-polarised): from 10 s (38 atoms, 16 k-points, light settings) to 24 s (38 atoms, 100 k-points) on 16 vCPUs (AMD EPYC), summing to 68 s.", "r²SCAN+U relaxation (19 atoms, 32 k-points, spin-polarised, 7 steps): 13 s on 16 vCPUs (AMD EPYC).", "r²SCAN+U single point with band energies, 3 runs (38 atoms, spin-polarised): from 15 s (12 k-points, bands at 10 k-points) to 82 s (100 k-points, bands at 64 k-points) on 16 vCPUs (AMD EPYC), summing to 2.7 min.", "r²SCAN+U+SOC single point with band energies (38 atoms, 12 k-points, bands at 10 k-points): 4.4 min on 16 vCPUs (AMD EPYC).", "Together these used 2.3 vCPU-hours."]}}